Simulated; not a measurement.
{"formula": "CaPt2ZnGa", "space_group": "I-4m2", "property": "Bader charges", "method": {"name": "r²SCAN, with Bader's analysis of the density", "program": "our DFT code", "known_error": "In our tests on over 100 crystals, our DFT code's and VASP's mean charges of an element differed by 0.01 e in the median, and by about 0.3 e at most, in perchlorates, where our DFT code's match a calculation with all the electrons."}, "notes": ["A Bader charge is not an oxidation state: in a salt it's usually smaller, and in an alloy it also counts how the atoms share the space.", "Our own script averages the atoms' charges, and gives any maximum of the density on a bond between two like atoms of a non-metal or metalloid to those atoms.", "Electrons between the atoms, as in an electride, count as an atom's unless the density has a maximum there.", "The values leave out spin–orbit coupling."], "values": {"mean_charges_e": {"Ca": 1.47, "Pt": -1.26, "Zn": 0.46, "Ga": 0.59}, "mean_basin_volumes_Å3": {"Ca": 13.5, "Pt": 26.2, "Zn": 13.3, "Ga": 14.4}}, "structure": {"cell": {"a": 4.05, "c": 11.416}, "sites": [["Ca", "2a", 0, 0, 0], ["Pt", "4e", 0, 0, 0.3845], ["Zn", "2c", 0, 0.5, 0.25], ["Ga", "2d", 0, 0.5, 0.75]], "relaxed_in": "r²SCAN", "starting_structure": "a calculated one from the Alexandria database"}, "ground_state": {"method": "r²SCAN", "program": "our DFT code", "energy_above_hull_meV_per_atom": 49, "magnetic_order": "none"}, "run_times": {"this_property": ["Our DFT code, r²SCAN single point with Bader charges (5 atoms, 864 k-points): 23 s on 4 vCPUs (AMD EPYC)."]}}